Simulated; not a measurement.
{"formula": "MgCrTiS4", "space_group": "Imma", "property": "a calculation that gave no result", "of": {"calculation": "magnetocrystalline anisotropy", "settings": {"functional": "r2SCAN", "self-consistent": false}}, "method": {"name": "magnetocrystalline anisotropy, for the crystal as relaxed in r²SCAN", "program": "dft"}, "notes": ["The remaining notes are on the crystal's structure and ground state.", "Without a U, r²SCAN can turn an insulating sulfide or selenide with moments into a metal, as r²SCAN did GaV₄S₈ in our tests, though most such metals had no gap in HSE06 either.", "r²SCAN can give a metal moments that are too large, or that the real one lacks, and can choose the wrong order."], "structure": {"cell": {"a": 7.221, "b": 7.317, "c": 10.313}, "sites": [["Mg", "4e", 0, 0.25, 0.6261], ["Cr", "4a", 0, 0, 0], ["Ti", "4c", 0.25, 0.25, 0.25], ["S", "8h", 0, 0.0175, 0.2363], ["S", "8i", 0.2245, 0.25, 0.0089]], "relaxed_in": "r²SCAN", "starting_structure": "a calculated one from the Materials Project"}, "ground_state": {"method": "r²SCAN", "program": "dft", "energy_above_hull_meV_per_atom": 48, "magnetic_order": "ferromagnetic"}, "notes_on_the_results": {"notes": ["The anisotropy is not settled, since the spins' response to spin–orbit coupling comes out unstable. An unstable response may be the method's fault, or the calculated collinear order may be no minimum."]}, "run_times": {"this_calculation": ["r²SCAN single point with force-theorem magnetic anisotropy, stopped by an error, 3 runs (14 atoms, 5×5×5 k-mesh, spin-polarised): 37 to 76 s each on 16 vCPUs (AMD EPYC), summing to 2.5 min."]}}